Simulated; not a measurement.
{"formula": "Fr3NdSb2O6", "space_group": "P-3m1", "property": "relaxed structure and formation energy", "method": {"name": "r²SCAN", "program": "our DFT code", "known_error": "On compounds of trivalent lanthanides with 4f in the core in our tests, it missed measured volumes by 1.5% and five formation enthalpies by 0.1 eV per atom on average."}, "notes": ["DFT took every step of the relaxation. No distortion of lower symmetry was looked for, except any that an order of spins or orbitals brings, so the crystal may be unstable against one.", "The values with spin–orbit coupling rest on a further run, with no atom moved. All the others leave it out.", "The hull is built from a list of measured and predicted phases of these elements, in the same method. Most of those were relaxed by a learned potential and then loosely by DFT, which in a few left the potential's cell as it was.", "A label such as Fr1 counts that element's sites, in the structure's order.", "Our list of phases has no other structure of this formula, so none was compared.", "Nearly all the compounds of Fr from which the hull is built are copies of like elements' compounds, so a missing competing phase is likelier than usual.", "Nd is calculated as trivalent, with its 4f electrons held in the core, so their moment and levels are left out. Its PAW file is pslibrary's, regenerated with an added f projector that was set by agreement with VASP.", "Holding 4f in the core leaves false steps in formation energy from one lanthanide to the next. In our tests against measurement, and relative to La₂O₃, the sesquioxides in plain r²SCAN are bound too weakly by 0.4 eV for each Pr, 0.25 for Nd and 0.1 for Sm, and too strongly by up to 0.1 for Tb to Er and 0.2 for Tm. Gd's and Lu's, with 4f in the valence, are 0.15 and 0.2 too weak on that scale. The steps are smaller in alloys. The energy above the hull mostly cancels these steps. A frozen 4f shell overstates the lanthanides' contraction. In our r²SCAN tests against measured cells, insulators' volumes were typically 2% too large with Pr or Nd and 1 to 2% too small with Dy to Tm, against 0.5% too large with Y, La or Lu.", "Francium has no stable isotope, so this crystal is radioactive.", "The gap in r²SCAN is usually too narrow, but the 4f levels that are left out, above all Pr's and Tb's, can really lie inside a wide gap, and make the real one narrower still.", "Its values with spin–orbit coupling are our DFT code's without it, plus the changes that VASP finds in r²SCAN, since our DFT code can't add it with our PAW files that hold 4f electrons in the core."], "structure": {"cell": {"a": 6.42, "c": 8.107}, "sites": [["Fr", "1a", 0, 0, 0], ["Fr", "2d", "1/3", "2/3", 0.3209], ["Nd", "1b", 0, 0, 0.5], ["Sb", "2d", "1/3", "2/3", 0.7772], ["O", "6i", 0.1777, 0.8223, 0.6675]], "relaxed_in": "r²SCAN", "before_relaxation": {"source": "a guess, made by putting other elements into another crystal's structure, with its cell estimated from like compounds, by learned potentials and a fit to DFT's volumes", "space_group": "P-3m1", "cell": {"a": 6.498, "c": 8.143}, "sites": [["Fr", "1a", 0, 0, 0], ["Fr", "2d", "1/3", "2/3", 0.3299], ["Nd", "1b", 0, 0, 0.5], ["Sb", "2d", "1/3", "2/3", 0.7848], ["O", "6i", 0.1758, 0.8242, 0.673]]}}, "values": {"formation_energy_eV_per_atom": -2.045, "energy_above_hull_meV_per_atom": 0, "band_gap_eV": 3.26, "gap_is_direct": false, "least_direct_gap_eV": 3.29, "density_g_per_cm3": 6.61, "volume_Å3_per_atom": 24.12, "magnetic_order_without_4f_moments": "none", "formation_energy_with_spin_orbit_eV_per_atom": -2.039, "band_gap_with_spin_orbit_eV": 3.23, "least_direct_gap_with_spin_orbit_eV": 3.23, "dimensions_of_bonding": 3, "is_polar": false, "nearest_neighbours_Å": {"Sb–O": 1.95, "Nd–O": 2.4, "Fr–O": 3.21}, "neighbours": {"Fr1": "6 O at 3.34 Å", "Fr2": "9 O (6 at 3.21 and 3 at 3.30 Å)", "Nd": "6 O at 2.40 Å [NdO₆ octahedron]", "Sb": "3 O at 1.95 Å [SbO₃ trigonal pyramid]", "O": "1 Sb at 1.95 Å, 1 Nd at 2.40 Å and 4 Fr (2 at 3.21, 1 at 3.30 and 1 at 3.34 Å)"}, "shortest_distances_of_other_pairs_Å": {"Fr–Sb": 3.7, "Fr–Nd": 3.98}, "lowest_mixture_of_other_formulas": [{"formula": "Fr4Sb2O5", "space_group": "Cm", "share_of_atoms": 0.655, "formation_energy_eV_per_atom": -1.578, "structure_is_by_analogy": true}, {"formula": "Nd3SbO7", "space_group": "Cmcm", "share_of_atoms": 0.306, "formation_energy_eV_per_atom": -3.105, "structure_is_from": "the Materials Project"}, {"formula": "FrSb2", "space_group": "C2/m", "share_of_atoms": 0.024, "formation_energy_eV_per_atom": -0.417, "structure_is_by_analogy": true}, {"formula": "FrSbO2", "space_group": "C2/c", "share_of_atoms": 0.016, "formation_energy_eV_per_atom": -1.589, "structure_is_by_analogy": true}], "energy_above_that_mixture_meV_per_atom": -28}, "notes_on_the_results": {"notes": ["Through its 6 O, Nd shares corners with 6 Sb. Through its 3 O, Sb shares corners with 3 Nd. That count leaves out Fr.", "The formation energy is relative to bcc Fr (a calculated form, as the solid has never been made), double hcp Nd, rhombohedral Sb and O₂ molecules.", "The relaxed crystal is itself among the listed phases, one built by analogy with a form of Cs₃NdSb₂O₆.", "No moments survive from a start with parallel spins.", "The band gap is indirect, from Γ to K. The least direct gap lies at Γ.", "In VASP's r²SCAN, the gap with spin–orbit coupling is 3.23 eV, against 3.26 eV without it."]}, "run_times": {"relaxation_and_ground_state": ["Our DFT code, r²SCAN single point, 2 runs (12 atoms): 25 s (144 k-points) and 49 s (36 k-points, spin-polarised) on 4 vCPUs (Intel Xeon).", "Our DFT code, r²SCAN relaxation (12 atoms, 36 k-points, 6 steps): 71 s on 4 vCPUs (Intel Xeon).", "Our DFT code, r²SCAN single point with band energies, 2 runs (12 atoms, 36 k-points): 26 s (bands at 17 k-points) and 44 s (bands at 47 k-points) on 4 vCPUs (Intel Xeon)."]}}